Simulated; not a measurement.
{"formula": "MgB3O3(OH)5·5H2O", "space_group": "P-1", "property": "band gap", "method": {"name": "HSE06, without phonons or spin–orbit coupling, but for the values that name the coupling", "program": "dft"}, "notes": ["Coordinates of k are in the reciprocal axes of the conventional cell."], "caution": "The crystal's structure or ground state is in some doubt; see the notes after the results.", "structure": {"cell": {"a": 6.376, "b": 8.246, "c": 10.443, "alpha": 105.75, "beta": 99.14, "gamma": 109.24}, "sites": [["Mg", "2i", 0.1958, 0.3463, 0.2689], ["H", "2i", 0.0419, 0.7226, 0.19], ["H", "2i", 0.0292, 0.297, 0.4659], ["H", "2i", 0.0819, 1.0179, 0.8743], ["H", "2i", 0.1364, 0.5468, 0.7599], ["H", "2i", 0.1737, 0.2508, 0.7664], ["H", "2i", 0.146, 0.9044, 0.4017], ["H", "2i", 0.1947, 0.0271, 0.1647], ["H", "2i", 0.1824, 0.7269, -0.0005], ["H", "2i", 0.2294, 0.2285, 0.4788], ["H", "2i", 0.2441, 0.5227, 0.0819], ["H", "2i", 0.2898, 0.3373, 0.0295], ["H", "2i", 0.3177, 0.6883, 0.4536], ["H", "2i", 0.377, 0.5336, 0.616], ["H", "2i", 0.4239, 0.7055, 0.3281], ["H", "2i", 0.4054, 0.1216, 1.028], ["B", "2i", 0.3064, 0.9833, 0.6027], ["B", "2i", 0.3522, 0.7678, 0.7265], ["B", "2i", 0.4957, 0.8835, 0.1456], ["O", "2i", 0.0492, 0.2897, 0.7427], ["O", "2i", 0.0743, 0.0721, 0.1826], ["O", "2i", 0.1431, 0.6681, 0.7641], ["O", "2i", 0.1937, 0.3327, 0.4697], ["O", "2i", 0.213, 0.3999, 0.0875], ["O", "2i", 0.2434, 0.0151, 0.4826], ["O", "2i", 0.2573, 0.7417, 0.0927], ["O", "2i", 0.2659, 0.8091, 0.6001], ["O", "2i", 0.3331, 0.6186, 0.3661], ["O", "2i", 0.3614, 0.1553, 0.9468], ["O", "2i", 0.4064, 0.1318, 0.7218], ["O", "2i", 0.4755, 0.6493, 0.6907], ["O", "2i", 0.4901, 0.0636, 0.1655]], "relaxed_in": "r²SCAN+rVV10", "starting_structure": "a measured one from the Crystallography Open Database"}, "values": {"band_gap_eV": 7.1, "gap_type": "indirect", "valence_top_at": "zone-boundary point k = (0.5, −0.5, 0)", "conduction_bottom_at": "Γ", "least_direct_gap_eV": 7.24, "least_direct_gap_at": "Γ", "band_gap_with_spin_orbit_eV": 7.1}, "ground_state": {"method": "r²SCAN+rVV10", "program": "dft", "energy_above_hull_meV_per_atom": 0, "band_gap_eV": 5.73, "magnetic_order": "none"}, "notes_on_the_results": {"notes": ["Spin–orbit coupling doesn't change the gap in r²SCAN on this structure, and so is taken not to change HSE06's.", "The remaining notes are on the crystal's structure and ground state.", "Learned potentials relaxed some other structures of this formula and put them higher, and DFT didn't calculate them, so one may still be lower."], "on_the_method": {"known_error": "In our tests on 19 crystals other than halides to which it gave over 6 eV, HSE06 missed the measured gap, mostly an edge of absorption, by 0.65 eV on average, and was usually too narrow."}}, "run_times": {"this_property": ["HSE06 single point with band energies (64 atoms, 18 k-points, bands at 6 k-points): 42 s on 16 vCPUs (AMD EPYC).", "r²SCAN single point, 2 runs (64 atoms): 11 s (24 k-points) and 28 s (96 k-points) on 16 vCPUs (AMD EPYC).", "r²SCAN single point with band energies, 2 runs (64 atoms, 24 k-points): 18 s (bands at 29 k-points) and 28 s (bands at 90 k-points) on 16 vCPUs (AMD EPYC).", "r²SCAN+SOC single point with band energies (64 atoms, 24 k-points, with a search for the band edges over many further k-points): 32 s on 16 vCPUs (AMD EPYC).", "Together these used 42 vCPU-minutes.", "Of these, the runs added for a study of the band edges with spin–orbit coupling (methods run: r²SCAN, r²SCAN+SOC) used 31 vCPU-minutes.", "A calculation may also rest on runs that weren't added for it."]}}